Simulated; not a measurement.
{"film": "amorphous In–Ga oxide (In:Ga = 2:1)", "defect": "one added H", "method": "Plane-wave PAW DFT in VASP 6.6.1, with the potentials In_d, Ga_d_GW, Zn, O and H, at 450 eV, in a periodic amorphous cell of about 72 metal atoms, made self-consistent at the one k-point (¼, ¼, ¼). Each run begins with a rough one in PBEsol, which in a charged cell gives a BRMIX warning, as it starts from neutral atoms. Every run is a single point at a structure that r²SCAN relaxed in our DFT code, in a cell that a learned potential had quenched. A defect's structure is a minimum from a search about one site. It needn't be the lowest there, nor its charge the stable one. The cell has one defect for about 100 O, and a uniform background cancels any charge. Its O are matched to the perfect film's by the least movement, which also names any vacant site, and a distance from the defect is from the nearest of that site and its H. r²SCAN and LAK are meta-GGAs, and HSE06 is a screened hybrid. A quadrupole coupling, as NMR sees it, is C_Q = eQV_zz/h, where V_zz is the largest principal value in size of the electric field gradient at the nucleus, with the atoms at rest and no spin. η is that tensor's asymmetry, from 0 to 1, and near 1 the sign of C_Q means little. Q is 2.85783 for ²H, −25.58 for ¹⁷O, 772 for ¹¹⁵In, 107 for ⁷¹Ga and 122 for ⁶⁷Zn, in mb (Pyykkö, Mol. Phys. 116, 1328, 2018), the last good to 8%. The cores are frozen, so their polarisation is left out. The atoms described are any H, any hydroxyl's O, the nearest metal to any H on metal and, where electrons are trapped, the nearby metal or pair of metals whose spheres gain most s electrons in r²SCAN. Beside an H, those must also match the metals that hold the electrons in our DFT code. If that leaves no O or no metal, the most changed one is added, which is that within 4 Å whose 1s level the defect moves most, up or down. In, Ga and Zn count as bonded to O within 2.65, 2.35 and 2.5 Å, and to H within 2.45, 2.2 and 2.25, and H to O within 1.3.", "film's_making": "The film is modelled by 8 cubic, periodic and stoichiometric cells of 180 atoms, with no surface and no hydrogen of their own. A learned potential cooled each from a melt, at 10 K/ps from 1,900 to 700 K, at no pressure. r²SCAN relaxed the cells to zero pressure, though a cube keeps a shear stress of about 1 GPa, and aged them: it put a vacancy (neutral, and +2) or a proton at each O, or a hydride beside each metal atom, relaxed, undid that and relaxed again, and kept any form that was over 0.04 eV lower with no O–O or metal–metal bond. A wider search can still find lower ones. A sputtered or ALD film isn't made so, and its structure may differ.", "known_errors": "Against PySCF's r²SCAN with all electrons in 11 small molecules, the gradients at In, Ga and Zn were on average 10 to 12% too small with the usual potentials, and 2 to 4% with semicore ones, which free the next s and p shells. With either they were about 4% too small at O, and 3% too large at H. In four cells of amorphous InGaZnO₄, semicore potentials raised In's by 10%, Ga's by 9% and Zn's by 4%. No value here is corrected for that. In five defects' cells with the usual potentials, a cutoff of 600 eV or four k-points moved an element's in r²SCAN by under 1% on average. No larger cell was tried, and no second code has repeated a film.", "lab_check": "Against seven measured couplings of Zn, Ga and O in crystalline oxides and hydroxides, r²SCAN's median miss was 20%, which misses our bar of 15%, LAK's 20% and HSE06's 18%. r²SCAN's were 20 to 26% too small at three Ga, 43% at the one Zn, and up to 17% too large at three O. With semicore potentials, which we tried afterwards, its median miss was 18%. We found none at In or H, or in a film.", "series": "Quadrupole couplings: added H atoms in amorphous In–Ga oxide (In:Ga = 2:1)", "cell": {"name": "cell 2, site 149", "atoms_with_no_defect": "In48 Ga24 O108", "side_Å": 13.15, "film's_density_g/cm³": 6.44}, "charge": "−1", "hydrogen_is": "a hydroxyl", "atoms_within_4_Å_of_the_defect_or_described_below,_by_their_numbers_in_this_cell,_xyz_in_Å": "H 180: 0.00 0.00 0.00; O 96: -0.47 -0.60 -0.65; O 137: 0.30 0.90 1.32; In 18: -1.86 -1.11 0.99; In 24: -1.60 0.82 -1.85; O 98: -0.20 2.36 -1.21; In 0: 1.72 2.03 0.32; O 145: -0.12 -1.77 2.02; In 20: 1.13 -1.17 -2.25; O 168: 2.44 0.50 -1.53; Ga 56: -1.13 1.54 2.38; O 149: 1.97 -2.28 -0.53; In 44: 1.39 -0.46 2.70; O 155: -3.14 0.35 -0.43; O 77: 0.19 0.49 -3.21; O 108: 2.96 0.38 1.30; O 127: -2.12 2.38 0.95; In 34: 0.67 -3.42 0.85; O 147: -2.78 0.37 2.28; In 5: 3.62 -0.88 -0.32; O 152: -0.33 0.50 3.78; O 134: -3.05 -2.43 -0.28; O 80: -0.44 -2.48 -3.00; In 42: -1.35 -3.66 -1.31", "about_this_form": ["Its H is bonded as at charge +1, and metals nearby trap the two further electrons. Except in Ga-rich films with no In, such forms nearly always lie over their site's form at +1 in HSE06, even with the Fermi level at the conduction edge."], "nuclei": [{"nucleus": "²H of atom 180", "is": "a hydroxyl's H", "neighbours_(and_how_many_O_each_metal_has)": "nearest O at 1.007 and 1.62 Å; its O has In at 2.17 Å (6 O), In at 2.21 Å (6 O), In at 2.34 Å (6 O)", "C_Q_MHz": {"r²SCAN": 0.18, "LAK": 0.177, "HSE06": 0.181}, "η": {"r²SCAN": 0.07, "LAK": 0.08, "HSE06": 0.07}}, {"nucleus": "¹⁷O of atom 96", "is": "a hydroxyl's O", "neighbours_(and_how_many_O_each_metal_has)": "In at 2.17 Å (6 O), In at 2.21 Å (6 O), In at 2.34 Å (6 O); H at 1.007 Å", "from_the_defect_Å": 1.01, "in_the_perfect_film": "In at 2.05 Å (6 O), In at 2.08 Å (6 O), In at 2.10 Å (6 O)", "moved_from_there_Å": 0.25, "in_the_perfect_film_in_r²SCAN": {"C_Q_MHz": 5.34, "η": 0.48}, "C_Q_MHz": {"r²SCAN": -3.68, "LAK": -4.08, "HSE06": -3.59}, "η": {"r²SCAN": 0.72, "LAK": 0.61, "HSE06": 0.78}}, {"nucleus": "¹¹⁵In of atom 34", "is": "a metal with a share of the trapped electrons", "neighbours": "O at 2.17, 2.19, 2.22 and 2.29 Å; nearest metal In at 2.97 Å", "from_the_defect_Å": 3.59, "in_the_perfect_film": "O at 2.11, 2.12, 2.14, 2.17, 2.23 and 2.32 Å; nearest metal In at 3.01 Å", "moved_from_there_Å": 0.53, "s_electrons_gained_in_r²SCAN": 0.13, "in_the_perfect_film_in_r²SCAN": {"C_Q_MHz": -171, "η": 0.43}, "C_Q_MHz": {"r²SCAN": 101, "LAK": 105, "HSE06": 109}, "η": {"r²SCAN": 0.93, "LAK": 0.87, "HSE06": 0.91}}, {"nucleus": "¹¹⁵In of atom 42", "is": "a metal with a share of the trapped electrons", "neighbours": "O at 2.19, 2.25, 2.27, 2.31 and 2.34 Å; nearest metal In at 2.97 Å", "from_the_defect_Å": 4.12, "in_the_perfect_film": "O at 2.08, 2.20, 2.21, 2.21, 2.27 and 2.29 Å; nearest metal Ga at 3.03 Å", "moved_from_there_Å": 0.39, "s_electrons_gained_in_r²SCAN": 0.1, "in_the_perfect_film_in_r²SCAN": {"C_Q_MHz": 196, "η": 0.88}, "C_Q_MHz": {"r²SCAN": 155, "LAK": 163, "HSE06": 164}, "η": {"r²SCAN": 0.78, "LAK": 0.93, "HSE06": 0.84}}], "other_atoms_within_4_Å": {"columns": "the atom (and its neighbours), its distance from the defect in Å, C_Q in MHz in the perfect film in r²SCAN, the same here in r²SCAN, LAK and HSE06, and η here in r²SCAN", "rows": ["O 137 (In2Ga) 1.62 3.72 -2.94 -2.78 -3.09 0.36", "In 18 (6 O) 2.38 -216 91 91 94 0.70", "In 24 (6 O) 2.58 237 236 232 247 0.59", "O 98 (In4) 2.66 -3.19 -2.65 -2.53 2.74 0.95", "In 0 (7 O) 2.68 -275 -287 -286 -302 0.95", "O 145 (In3Ga) 2.69 1.27 1.04 1.03 -1.12 0.93", "In 20 (6 O) 2.78 212 229 226 241 0.41", "O 168 (In4, was In5) 2.92 -2.27 -2.52 -2.35 -2.70 0.20", "Ga 56 (5 O) 3.05 9.7 15.4 15.5 16.0 0.73", "O 149 (In4) 3.06 2.43 -2.55 -2.34 -2.69 0.60", "In 44 (6 O) 3.07 -234 -203 -202 -212 0.10", "O 155 (In2Ga2) 3.19 2.59 2.22 2.04 2.34 0.86", "O 77 (In4) 3.25 -2.12 -2.27 -2.07 -2.45 0.22", "O 108 (In4) 3.26 -2.02 1.76 1.68 1.79 0.94", "O 127 (InGa2) 3.33 4.71 4.92 4.68 5.07 0.19", "O 147 (In2Ga2) 3.62 -2.52 -2.22 -2.11 -2.29 0.83", "In 5 (6 O) 3.73 197 -106 -104 -110 0.85", "O 152 (InGa2, was In2Ga2) 3.82 4.00 4.91 4.66 5.06 0.48", "O 134 (In3Ga) 3.91 1.90 -1.09 -1.04 -1.17 0.99", "O 80 (In3Ga) 3.92 -1.94 -2.10 -1.97 -2.21 0.54"]}, "run_times": ["r²SCAN ground state, with core levels and field gradients, in VASP, 2 runs (180 to 181 atoms): 943 to 957 s each on 16 vCPUs (AMD EPYC, Intel Xeon).", "LAK ground state, with core levels and field gradients, in VASP (181 atoms): 562 s on 16 vCPUs (AMD EPYC).", "HSE06 ground state, with core levels and field gradients, in VASP (181 atoms): 4,459 s on 16 vCPUs (AMD EPYC)."]}